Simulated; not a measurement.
{"material": "amorphous Ge₃₀Si₃₀Se₄₀", "family": "infrared chalcogenide glasses", "design": {"base": "Se", "second": "Ge", "second_percent": 30, "third": "Si", "third_percent": 30, "fourth": null, "fourth_percent": 0}, "nominal_atomic_percent": {"Ge": 30.0, "Se": 40.0, "Si": 30.0}, "method": "One cell of this glass, which learned potentials quenched from the melt and DFT then relaxed. One cell's values scatter about the glass's. The melts were cooled under a load, which was chosen to bring six trial glasses near their measured densities. So fast a quench leaves more disorder than a real glass has, and the composition may really crystallise or unmix. VASP then calculated the cells in r²SCAN+rVV10 at one k-point, without spin. A cell counts as relaxed if no force is over 0.15 eV/Å. A learned potential proposes how the ions follow a strain or a field, and directions in which it slides are pinned. That can leave one cell's modulus a fifth too high. The moduli are Voigt's averages, an upper bound. Neighbours are counted within 0.4 Å of the sum of their covalent radii but not across four-membered rings, and their means are over the atoms. The mean bond length averages each kind of bond's median. The formation energy is from the elements' crystals and molecules, whose runs had their own cutoff and k-meshes, with no correction. The electrons' responses are plain r²SCAN's. The spectrum is of independent electrons on a finer mesh, with the empty bands raised by HSE06's shift. Tauc's line is fitted where α is 100,000 to 400,000 per cm. The index is at 1550 nm, from that spectrum alone. The index leaves out the defects' absorption, below the Tauc gap or under 0.25 eV in r²SCAN. A nearly gapless cell's index can be a fifth from the others'.", "check_against_measurements": {"summary": "Against measurements on chalcogenide films and glasses, this method's mean error, and its root-mean-square error in a change, were: density 3% low and 4% (32 cases, and 1 with no value); Young's modulus 14% low and 20% (32 cases); index 7% high and 11% (18 cases); dielectric constant κ 4% high and 24% (8 cases, and 2 with no value); Tauc gap 22% low and 29% (27 cases). Over amorphous materials of all sorts, they were 1% high and 2% for 50 bond lengths, and 1% high and 13% for 53 coordination numbers. Between like materials the Tauc gap did no better than predicting no change. There were too few cases to judge dielectric constant κ. No formation energy or thermal conductivity was compared.", "properties": {"density": {"bar": "met", "least_change_taken_as_resolved": "10%"}, "Young's modulus": {"bar": "missed, with an error in a change of 20%, against a bar of 13% and 44% for predicting no change", "least_change_taken_as_resolved": "22%"}, "refractive index": {"bar": "missed, with an error in a change of 11%, against a bar of 3.5% and 22% for predicting no change", "least_change_taken_as_resolved": "13%"}, "mean bond length": {"bar": "missed, with an error in a change of 2.7% among films, against a bar of 2% and 22% for predicting no change", "least_change_taken_as_resolved": "4%"}, "mean coordination number": {"bar": "missed, with an error in a change of 13% (15% among films), against a bar of 10% and 69% for predicting no change", "least_change_taken_as_resolved": "17%"}}, "failed": {"Tauc gap, between like materials": "an error in a change of 29%, against a bar of 9% and 24% for predicting no change"}}, "atoms_in_the_cell": {"Ge": 30, "Se": 40, "Si": 30}, "density_g_per_cm3": 3.95, "youngs_modulus_gpa": 39.242, "mean_coordination": 3.2, "mean_bond_length_angstrom": 2.395, "formation_energy_ev_per_atom": -0.092, "static_dielectric_constant": 13.001, "refractive_index": 3.155, "tauc_gap_ev": 1.159, "bulk_modulus_gpa": 26.076, "shear_modulus_gpa": 15.707, "electronic_dielectric_constant": 9.711, "hse06_gap_between_levels_at_gamma_ev": 0.967, "failures": [], "structure_from_the_learned_potential": {"cubic_cell_side_angstrom": 13.777, "positions_angstrom": {"Ge": [[4.109, 1.171, 12.487], [4.665, 6.537, 4.166], [1.877, 1.365, 4.115], [5.439, 1.024, 2.676], [12.777, 8.566, 5.328], [4.505, 7.9, 11.958], [4.431, 8.703, 5.293], [10.634, 12.836, 10.132], [2.267, 8.391, 8.724], [0.715, 2.564, 11.844], [12.45, 0.704, 9.433], [11.67, 6.427, 4.977], [6.844, 13.042, 3.691], [2.704, 6.802, 10.574], [6.905, 12.652, 11.724], [11.486, 8.03, 12.42], [5.282, 6.398, 0.063], [1.379, 7.487, 1.973], [6.522, 4.121, 0.092], [13.209, 0.734, 3.678], [13.666, 5.077, 3.965], [13.771, 8.416, 7.558], [1.818, 0.086, 6.251], [3.618, 6.316, 1.937], [7.046, 6.47, 3.268], [9.406, 13.385, 1.03], [0.745, 9.056, 3.738], [1.87, 11.413, 6.29], [0.749, 2.304, 0.622], [3.673, 4.508, 9.768]], "Se": [[10.458, 11.45, 0.129], [6.501, 9.641, 4.67], [10.193, 0.453, 4.788], [1.635, 4.014, 8.405], [11.056, 2.125, 12.432], [7.726, 4.037, 11.784], [5.224, 10.741, 8.5], [13.143, 0.456, 6.887], [10.846, 6.044, 7.444], [8.976, 1.968, 7.775], [5.444, 2.63, 4.45], [0.67, 6.881, 11.876], [11.092, 9.044, 10.135], [12.18, 3.069, 3.962], [11.101, 5.669, 11.888], [9.777, 10.667, 4.032], [3.285, 5.127, 5.55], [1.681, 10.738, 9.698], [6.99, 5.59, 7.379], [8.009, 10.588, 11.3], [11.891, 2.979, 9.005], [3.02, 4.01, 1.952], [1.223, 9.05, 0.201], [6.787, 13.752, 9.644], [13.411, 11.124, 3.008], [10.089, 12.084, 7.739], [13.325, 6.0, 1.725], [3.281, 0.278, 8.183], [9.063, 8.057, 0.102], [8.46, 2.769, 3.303], [12.972, 0.379, 1.124], [4.615, 12.102, 11.948], [0.638, 0.422, 10.694], [2.994, 3.486, 11.994], [1.545, 12.283, 13.426], [6.507, 7.22, 10.745], [6.749, 13.135, 6.102], [9.169, 7.047, 4.537], [8.165, 8.849, 7.832], [10.118, 5.164, 1.439]], "Si": [[3.238, 11.782, 8.174], [10.96, 1.391, 0.799], [13.751, 3.856, 9.93], [4.476, 8.705, 7.691], [3.501, 11.443, 2.776], [2.797, 10.65, 0.651], [4.716, 10.128, 13.138], [6.494, 10.092, 0.92], [12.891, 5.882, 10.549], [9.16, 12.783, 3.35], [0.134, 10.735, 7.813], [8.902, 0.852, 9.823], [5.818, 1.794, 0.382], [12.134, 7.439, 8.977], [8.544, 10.265, 13.5], [10.511, 3.111, 2.346], [11.976, 10.808, 4.769], [8.732, 6.934, 6.795], [7.94, 4.595, 2.018], [6.364, 7.523, 8.506], [6.928, 7.785, 1.193], [7.67, 0.525, 13.362], [2.472, 0.502, 0.411], [8.798, 2.019, 11.878], [8.847, 0.048, 6.576], [12.249, 12.083, 6.795], [2.674, 10.138, 4.522], [5.807, 11.027, 2.978], [3.315, 3.333, 4.123], [3.238, 0.036, 2.606]]}}, "structure_relaxed_by_dft": {"cubic_cell_side_angstrom": 13.747, "positions_angstrom": {"Ge": [[4.109, 1.146, 12.341], [4.606, 6.558, 3.987], [1.826, 1.41, 4.056], [5.392, 1.034, 2.632], [12.839, 8.523, 5.413], [4.585, 7.772, 11.875], [4.367, 8.68, 5.223], [10.568, 12.82, 10.163], [2.344, 8.418, 8.755], [0.809, 2.563, 11.781], [12.365, 0.733, 9.411], [11.873, 6.31, 5.265], [6.839, 13.02, 3.614], [2.839, 6.716, 10.469], [6.831, 12.631, 11.681], [11.47, 7.984, 12.679], [5.226, 6.32, 0.035], [1.209, 7.53, 1.845], [6.474, 4.063, 0.152], [13.132, 0.73, 3.645], [13.746, 5.019, 3.956], [0.077, 8.449, 7.644], [1.81, 0.179, 6.25], [3.459, 6.418, 1.819], [7.073, 6.579, 3.446], [9.384, 13.264, 1.022], [0.773, 9.024, 3.738], [1.903, 11.483, 6.285], [0.717, 2.402, 0.581], [3.7, 4.412, 9.521]], "Se": [[10.377, 11.225, 0.206], [6.418, 9.719, 4.634], [10.2, 0.384, 4.77], [1.585, 3.897, 8.263], [11.005, 2.109, 12.436], [7.677, 4.005, 11.781], [5.286, 10.767, 8.386], [13.057, 0.503, 6.869], [10.94, 6.06, 7.702], [8.939, 1.951, 7.762], [5.366, 2.63, 4.436], [0.972, 6.711, 11.982], [11.278, 9.083, 10.392], [12.098, 3.086, 3.959], [11.304, 5.634, 12.016], [9.757, 10.554, 4.104], [3.265, 5.192, 5.476], [1.755, 10.79, 9.709], [7.073, 5.561, 7.327], [8.033, 10.657, 11.15], [11.82, 3.028, 9.084], [3.001, 4.042, 1.846], [0.855, 9.279, 0.264], [6.697, 0.073, 9.634], [13.34, 11.075, 3.041], [10.037, 12.039, 7.781], [13.014, 6.163, 1.892], [3.285, 0.368, 8.2], [8.777, 7.88, 13.461], [8.378, 2.725, 3.352], [12.951, 0.383, 1.104], [4.547, 12.025, 11.955], [0.536, 0.372, 10.713], [3.113, 3.513, 11.853], [1.502, 12.341, 13.332], [6.622, 7.264, 10.636], [6.705, 13.167, 6.038], [9.517, 6.602, 4.588], [8.222, 8.816, 7.667], [9.927, 5.075, 1.398]], "Si": [[3.296, 11.832, 8.158], [10.907, 1.351, 0.831], [0.017, 3.84, 9.893], [4.503, 8.719, 7.627], [3.453, 11.458, 2.685], [2.669, 10.639, 0.584], [4.61, 9.98, 13.084], [6.421, 9.986, 0.847], [13.074, 5.89, 10.649], [9.164, 12.67, 3.35], [0.181, 10.777, 7.833], [8.855, 0.844, 9.813], [5.774, 1.745, 0.321], [12.246, 7.48, 9.159], [8.44, 10.156, 13.359], [10.399, 3.082, 2.359], [11.953, 10.756, 4.837], [8.881, 6.844, 6.766], [7.754, 4.618, 2.151], [6.419, 7.518, 8.397], [6.87, 7.684, 1.22], [7.637, 0.471, 13.342], [2.471, 0.593, 0.337], [8.755, 2.003, 11.867], [8.817, 0.034, 6.551], [12.205, 12.086, 6.827], [2.665, 10.182, 4.488], [5.755, 11.014, 2.869], [3.278, 3.404, 4.034], [3.188, 0.064, 2.543]]}}, "run_times": ["melt and quench on a learned NEP in LAMMPS, and an anneal on PET-MAD-S 1.6, 6 runs (100 atoms): 1,296 to 1,346 s each on 4 vCPUs (AMD EPYC).", "r²SCAN+rVV10 relaxation in VASP, 6 runs (100 atoms): 310 to 1,901 s each on 16 vCPUs (AMD EPYC).", "r²SCAN response to a field in VASP, 4 runs (100 atoms): 1,047 to 2,130 s each on 16 vCPUs (AMD EPYC, Intel Xeon).", "r²SCAN+rVV10 force constants in VASP, 4 runs (100 atoms): 335 to 651 s each on 16 vCPUs (AMD EPYC).", "r²SCAN+rVV10 elastic constants in VASP, 6 runs (100 atoms): 588 to 908 s each on 16 vCPUs (AMD EPYC, Intel Xeon).", "HSE06 levels in VASP, 4 runs (100 atoms): 106 to 270 s each on 16 vCPUs (AMD EPYC).", "r²SCAN optical spectrum in VASP, 4 runs (100 atoms): 357 to 744 s each on 16 vCPUs (AMD EPYC, Intel Xeon)."]}